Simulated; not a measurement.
{"film": "Ru", "face": "Ru(0001)", "precursor": "Ru(CO)5", "co_reactants": ["N2O"], "about": "A calculated cycle of thermal atomic layer deposition (ALD), in growth on one face of the film itself, so it says nothing of nucleation on another material. Its values are calculated, and use a measurement only where they say so. The precursor and the process may never have been tried, and volatility wasn't calculated. * marks an adsorbed species, (g) a gas and (s) a solid. Formulas show which atoms are joined, and no multiple bonds.", "caveat": "In rev-vdW-DF2's tests of this slab with Cl, CO and an adatom, a finer k-mesh than the energies' moved an energy of adsorption by up to 0.01 eV (0.5%), a wider cell (where the site was the same) by 0.01 eV (0.6%), and more held layers by 0.07 eV (3.3%), where the percentages are of those energies' mean size.", "series": ["Thermal ALD on Ru(0001) with N2O, in which the metal's precursor changes", "Thermal ALD on Ru(0001) from Ru(CO)5, in which the co-reactant changes", "Thermal ALD from Ru(CO)5 and N2O, in which the film or its face changes"], "conditions": "Ru(CO)5 at 10 Pa for 2 s, then N2O at 100 Pa for 10 s, each followed by 5 s in vacuum.", "method": {"slab": "The slab was cut from the crystal at rev-vdW-DF2's lattice (a = 2.711, c = 4.276 Å), and is 6.4 Å thick, with its lowest 50% of atoms held.", "dft": "Plane-wave PAW DFT in our DFT code. Each adsorbed fragment and each step was calculated alone on a slab about 11 to 14 Å wide. Learned potentials proposed poses and paths, and rev-vdW-DF2 gave the structures and the adsorbates' harmonic vibrations. r²SCAN+rVV10, optB88-vdW and RPBE are single points on those. optB88-vdW is close kin to rev-vdW-DF2, so their agreement shows little. RPBE has no dispersion, and can leave a molecule unbound on those structures, which acts as a false barrier to its landing, so its kinetics means little for bulky precursors.", "network": "The steps were listed by rule: the loss of each ligand, the scissions of small fragments, chosen transfers of H and of ligands, and the ways to volatile products. A step outside that list may be faster. A metal complex or silane that any of our cycles doses is taken only in the pose in which it lands, even where a step makes it on the face. Some have a form that is lower by 0.2 to about 2 eV, so such a step can be far too slow. No step here joins C* to C2*, which can matter. ", "rates": "Harmonic transition-state theory, on the adsorbates' own modes less a saddle's lowest, with those under 50 cm⁻¹ raised to that, and ideal gases with their full entropy. There's no tunnelling, and equivalent paths count once. Diffusion and a molecule's landing in its adsorbed state are assumed to have no barrier. An atom joins or leaves a solid, with no barrier, as a bare adatom. On a flat face a lone one usually lies well above the solid, so the last ligand may leave more easily at a real step or island. A metal atom can also do so with one of the face's O, as at a kink, and in a further run with one halogen. Either can give etching, which may or may not be real. Where DFT's layers of a compound film's own elements, or of Al or Zn, gather into islands, atoms also pass straight between those and the solids, which can speed etching as well as growth, though a step's values are a lone adatom's. Other atoms first have to leave theirs.", "simulation": "Our own mean-field rate equations, with 15 sites a nm² and nothing fitted to measurements, ran from the clean face for up to 100 cycles. Residues can go on building up for thousands, so even a growth that isn't marked as still changing may later fall, or stop. By-products never return, one with a metal, Si or B but no C or H leaves no faster than its vapour pressure in that functional allows (where it isn't also a reactant, and the calculated solids and 100 Pa of O2 can make it up; RPBE's is often many powers of ten above the others', and can give false etching), and the face keeps its structure. In a cycle, residues stay on top and block the face, and a solid that their chemical potentials favour is only noted. The precursor was also run by itself, on the steps that all its cycles on this face share, and once more with its metal's carbides, nitrides, oxides and phosphides free to grow and one atomic layer of the film within reach. Any carbon of its own can also become graphite, with no barrier, in a third such run, and in no other. In those three its own O, and its N except on a nitride, are crowded as its other fragments are. No other solid has a surface of its own, so the model can miss the growth of an oxide that ends a real window. The cycles ended sooner only where they repeated exactly, or were very slow to integrate. Any others are marked as still changing if their deposit varied by over 5% plus 0.005 atoms a nm² in the last 30, unless they swing. A swing's mean can depend on the time steps. Bare foreign adatoms that are under 1e-20 a site name no solid, unless the face also holds islands of them, or bare carbon chains.", "crowding": "A fragment's binding weakens as in DFT's layers of it, or of one with the same two or more atoms other than H, and steeply beyond the densest, which a small cell can make too sharp for a large ligand. Any other, and NH3, is raised by the layer's spreading pressure times its van der Waals footprint, and if it's volatile by at most its binding. Any attraction in DFT's layers is left out, unless single atoms gather into islands. A gas with a calculated vapour pressure counts as volatile above 1e-4 Pa, a sharp switch that can itself start or stop the growth. Only this cycle's own layers lend their curves, so another cycle on this face may crowd the same fragment differently. A molecule that may lie on top of the layer takes almost no room, so one that evaporates slowly can pile up past a layer. A metal complex's saddle is raised as its reactants are, and any other by the mean of its two sides. There are no hydrogen bonds between unlike species, so NH3 and H2O are hindered too much. In 5678 of our rev-vdW-DF2 calculations of a fragment or a saddle in a layer of another, made after this rule was chosen, the mean rise was 0.52 eV, and 0.80 eV by this rule, whose mean error was 0.50 eV (77% of the rises' mean size). 40% of those layers were of O, CO, Cl or F, and 75% on pure metals. A full layer can jam, since a step's products need their whole size in it, which can give a false lack of growth. Growth can be very sensitive to those sizes: making one residue 7% smaller cut one cycle's a hundredfold, and giving fragments that differ only in H their own sizes, in place of one, moved some onsets by over 200 K, in several functionals alike. The model also assumes that H crowds only H, that bare metal atoms crowd only each other, that a co-reactant's own O, N, halogen, Si, B, Al or Zn species crowd only each other (but for O beside a halide or oxide precursor), and that all the rest crowd each other. In DFT's layers those groups do crowd each other. The assumption stands in for a real layer's defects and for reactions on top of it, so the groups' amounts can add up to more than a real face holds. One further run has a single group."}, "checks_against_measurements": ["This model missed our pass mark against published processes (70% of each outcome right, and temperatures within 50 K, better than guessing their median and 75% in order). So did an earlier version, whose cases guided its changes. It ran at its own doses, on flat faces, and is fitted to no case, but wasn't built blind to any. Growth counted, self-limited or not, at any temperature that the paper tried, unless one foreign solid stayed favoured. The figures are rev-vdW-DF2's. Its new cases are too few for a pass. Of 6 processes that grew the metal, it grew it in 3, but all of those are just old cases with one more dose. In 6 that grew an oxide or a nitride, it grew no metal, but nothing else either. For 7 precursors, its temperatures of decomposition were a mean 219 K from the published ones (42% of the absolute temperature; +162 K with its sign), or 120 K (23%; +40 K) if their carbon can become graphite, against 85 K for guessing their median. Many of the published ones are only upper bounds, and one is disputed. On the old cases, which are no test of the changes, it grew the metal in 19 of the 24 that did (RPBE in 4, and rev-vdW-DF2 in 2 if every adsorbate crowds every other), and wrongly in 3 of the 11 that didn't. It was off by 78 K (16%; +58 K) in 18 lowest reported temperatures of growth, against 47 K for guessing, and by 267 K (50%; +255 K) in 8 of decomposition, or 126 K (24%; +37 K) with graphite, against 86 K. Temperatures outside 50 to 650 °C count as those ends, and without graphite 9 of the 15 precursors didn't decompose below 650 °C. Most of the processes that grew the metal burn the ligands of Ru, Rh or Ir, and none confirms the model's growth from a chloride, or of a silicide or an aluminide.", "Against the tabulated enthalpies of 26 whole reactions of 12 precursors (halides, carbonyls and RuO₄), for each molecule of precursor, the mean absolute error was 1.57 eV (47% of the mean size) in rev-vdW-DF2, 1.59 (47%) in r²SCAN+rVV10, 1.94 (57%) in optB88-vdW and 1.76 (52%) in RPBE. Every one was too far uphill in every method, so the methods' spread doesn't show this error. VASP repeated three of them in all but RPBE, and was a further 0.05 to 0.36 eV uphill (2% to 13% of the error). In rev-vdW-DF2, 93 differences between them of over 0.3 eV (5.1 on average) were 15% off, and 95% had the right sign. So rev-vdW-DF2 missed our pass mark (0.5 eV and 15%). For 3 that burn two precursors' ligands, the mean absolute error was 5.53 eV (8.9% of the mean size) in rev-vdW-DF2, 4.46 (7.1%) in r²SCAN+rVV10, 5.67 (9.1%) in optB88-vdW and 4.88 (7.8%) in RPBE. So rev-vdW-DF2 missed our pass mark (the same).", "Against 15 barriers of small molecules on Ru, Rh, Ir and NiAl, derived from measurements (three are those of functionals that match molecular beams, one of them RPBE), the mean absolute error was 0.41 eV (46% of the mean size) in rev-vdW-DF2, 0.50 (55%) in r²SCAN+rVV10, 0.35 (39%) in optB88-vdW and 0.16 (18%) in RPBE. On average rev-vdW-DF2 put the 7 from the gas 0.56 eV (77%) too low, the 5 splittings on the surface 0.29 eV (31%) too low and the 3 recombinations 0.28 eV (22%) too high. In rev-vdW-DF2, 29 differences between them of over 0.2 eV (0.87 on average) were 58% off, and 86% had the right sign. So rev-vdW-DF2 missed our pass mark (0.2 eV and 25%, with differences under 50% off and 85% right in sign). RPBE met it. Trends between faces are barely tested. No measured case had a halogen, a precursor or a large ligand, or was on Mo or a silicide.", "Against 9 binding energies of H, O and small molecules on Ru, Rh and Ir, derived from measurements, the mean absolute error was 0.33 eV (29% of the mean size) in rev-vdW-DF2, 0.49 (43%) in r²SCAN+rVV10, 0.33 (29%) in optB88-vdW and 0.29 (25%) in RPBE. In rev-vdW-DF2, all of them were too strong. RPBE's error is mostly that of NH₃ and two alkanes, which it binds too weakly or not at all. In rev-vdW-DF2, 7 differences between them of over 0.2 eV (0.61 on average) were 25% off, and 100% had the right sign. So rev-vdW-DF2 missed our pass mark (0.2 eV and 25%, with differences under 50% off and 85% right in sign). Trends between faces are barely tested. No measured case had a halogen, a precursor or a large ligand, or was on Mo or a compound."], "this_network": {"fragments": 22, "steps": {"with a saddle": 18, "with no saddle on their lowest proposed path": 1, "with an estimated top": 2}, "layers": 7}, "how_steps_are_given": "Each functional's list is the reaction energy and the barrier (electronic, in eV), and log10 of the rate constant per second at 200, 300 and 400 °C. All are for the bare face, and count from reactants that lie apart, so crowding changes them. A rate is the constant times each reactant's coverage, and a landing's is for one site at its dose's pressure. The bonds and the prefactor are rev-vdW-DF2's, and the prefactor goes with the electronic barrier at 300 °C. The lists of fastest steps rank only scissions, chosen transfers and desorption, and not additions or most other reverse steps, which may be faster.", "cycle": {"simulation": "rev-vdW-DF2's at 75 °C", "outcome": "self-limited growth", "its last cycle's balance for each Ru atom, to two figures, without traces but with side reactions, which an endless supply of gas can make huge": "Ru(CO)5(g) + 1.4 N2O(g) → Ru(s) + 1.4 CO2(g) + 3.6 CO(g) + 1.4 N2(g)", "route": "One closed route along that cycle's net flows, for one unit of Ru. Others run beside it, so its net reaction needn't be the balance. On balance this route takes up no N2O.", "net": {"reaction": "Ru(CO)5(g) → Ru(s) + 5 CO(g)", "electronic energy, and free energy at 200, 300 and 400 °C with each gas at 1 bar, in eV": {"rev-vdW-DF2": [3.42, 0.5, -0.06, -0.6], "r²SCAN+rVV10": [3.63, 0.71, 0.15, -0.39], "optB88-vdW": [3.33, 0.4, -0.15, -0.7], "RPBE": [3.18, 0.25, -0.3, -0.85]}, "agreement": "The functionals disagree on the sign at 300 °C, where they differ by up to 0.45 eV, or 273% of its mean size.", "by_other_methods": {"about": "Enthalpy at 298 K, partly from measurement. The gases and the solid's free atoms are in each method, in Gaussians, with rev-vdW-DF2's vibrations. The atoms condense by their elements' measured enthalpies of sublimation (CRC Handbook, 2000), and a compound forms from its elements in rev-vdW-DF2. It has no spin–orbit coupling, whose lowering of a heavy atom would put deposition further downhill. No rate or simulation uses it. Against the tabulated enthalpies of 12 reductions of gaseous halides and oxides by H₂, the mean absolute error was 0.46 eV (20% of the mean size) in ωB97M-V, 0.55 (23%) in ωB97M(2) and 0.35 (15%) in CCSD(T). So ωB97M-V missed our pass mark (0.5 eV and 15%). On the 26 reactions by which the slabs' methods were checked, the mean absolute error was 0.72 eV (21% of the mean size) in ωB97M-V, 0.85 (25%) in ωB97M(2) and 0.32 (9.4%) in CCSD(T). On the 3 that burn ligands, the mean absolute error was 1.68 eV (2.7% of the mean size) in ωB97M-V, 1.68 (2.7%) in ωB97M(2) and 0.32 (2.1%) in CCSD(T) (on the 1 that gave a value). No scored case had Rh or Ir.", "enthalpy_at_25_°C_eV": {"CCSD(T)": 1.84, "ωB97M-V": 1.41, "ωB97M(2)": 2.31}}}, "doses": [{"dose": "Ru(CO)5", "sum": "Ru(CO)5(g) + 5 CO* → Ru(CO)5* + 5 CO(g)", "steps": [{"step": "Ru(CO)5(g) → Ru(CO)5*", "rev-vdW-DF2": [-4.55, 0.0, 3.7, 3.7, 3.6], "r²SCAN+rVV10": [-5.32, 0.0, 3.7, 3.7, 3.6], "optB88-vdW": [-4.32, 0.0, 3.7, 3.7, 3.6], "RPBE": [-2.15, 0.0, 3.7, 3.7, 3.6]}, {"step": "CO* → CO(g)", "times": "5", "rev-vdW-DF2": [2.03, 2.03, -5.3, -1.7, 0.8], "r²SCAN+rVV10": [2.22, 2.22, -7.3, -3.4, -0.6], "optB88-vdW": [1.99, 1.99, -4.8, -1.3, 1.1], "RPBE": [1.65, 1.65, -1.2, 1.7, 3.7], "log10_prefactor": 16.2}]}, {"dose": "N2O", "sum": "Ru(CO)5* → Ru(s) + 5 CO*", "steps": [{"step": "Ru(CO)5* → Ru(CO)4* + CO*, with no saddle by assumption", "note": "Many starts of Ru(CO)5* fell apart as they relaxed on the learned potential PET-MAD, so the simulation lets it split and rejoin with no saddle, beside any path that has one. DFT didn't test that.", "reaction_energy_eV": {"rev-vdW-DF2": -0.22, "r²SCAN+rVV10": -0.18, "optB88-vdW": -0.19, "RPBE": -0.45}}, {"step": "Ru(CO)4* → Ru(CO)3* + CO*", "rev-vdW-DF2": [-0.49, 0.24, 11.0, 11.5, 11.9], "r²SCAN+rVV10": [-0.46, 0.36, 9.8, 10.5, 11.0], "optB88-vdW": [-0.59, 0.1, 12.5, 12.8, 12.9], "RPBE": [-0.72, 0.0, 13.0, 13.1, 13.1], "bonds_at_the_saddle": "Ru–O 2.75 Å", "log10_prefactor": 13.6}, {"step": "Ru(CO)3* → Ru(CO)2* + CO*", "note": "Its top isn't a converged saddle, but is held where a learned potential's was.", "rev-vdW-DF2": [-0.11, 0.21, 11.0, 11.3, 11.6], "r²SCAN+rVV10": [-0.18, 0.24, 10.7, 11.1, 11.4], "optB88-vdW": [-0.08, 0.23, 10.8, 11.2, 11.5], "RPBE": [-0.05, 0.26, 10.4, 10.9, 11.2], "log10_prefactor": 13.2}, {"step": "Ru(CO)2* → Ru(CO)* + CO*", "rev-vdW-DF2": [0.18, 0.41, 9.1, 9.9, 10.5], "r²SCAN+rVV10": [0.25, 0.51, 8.0, 9.0, 9.7], "optB88-vdW": [0.07, 0.33, 10.0, 10.6, 11.1], "RPBE": [-0.23, 0.13, 12.1, 12.4, 12.6], "bonds_at_the_saddle": "Ru–O 3.27 Å", "log10_prefactor": 13.5}, {"step": "Ru(CO)* → Ru* + CO*", "rev-vdW-DF2": [-0.19, 0.27, 10.0, 10.5, 10.9], "r²SCAN+rVV10": [-0.21, 0.27, 9.9, 10.5, 10.8], "optB88-vdW": [-0.22, 0.26, 10.1, 10.5, 10.9], "RPBE": [-0.22, 0.31, 9.6, 10.2, 10.6], "bonds_at_the_saddle": "Ru–C 2.84 Å", "log10_prefactor": 12.9}, {"step": "Ru* → Ru(s)", "reaction_energy_eV": {"rev-vdW-DF2": -1.34, "r²SCAN+rVV10": -1.37, "optB88-vdW": -1.26, "RPBE": -1.24}}]}]}, "competing_reactions": {"fastest_steps_of_each_reactant_and_ligand": {"Ru(CO)5*": [{"step": "Ru(CO)5* → Ru(CO)4* + CO*", "rev-vdW-DF2": [-0.22, 0.04, 12.5, 12.6, 12.6], "r²SCAN+rVV10": [-0.18, 0.08, 12.0, 12.2, 12.3], "optB88-vdW": [-0.19, 0.01, 12.8, 12.8, 12.8], "RPBE": [-0.45, 0.0, 13.0, 13.1, 13.1], "bonds_at_the_saddle": "Ru–O 2.89 Å", "log10_prefactor": 12.9}, {"step": "Ru(CO)5* + O* → Ru(CO)4* + CO2*", "note": "Its top isn't a converged saddle, but is held where a learned potential's was.", "rev-vdW-DF2": [1.17, 1.5, -4.0, -1.2, 0.8], "r²SCAN+rVV10": [1.27, 1.69, -6.1, -2.9, -0.7], "optB88-vdW": [1.26, 1.51, -4.1, -1.3, 0.7], "RPBE": [1.04, 1.25, -1.4, 0.9, 2.6], "log10_prefactor": 12.0}, {"step": "Ru(CO)5* → Ru(CO)5(g)", "rev-vdW-DF2": [4.55, 4.55, -28.8, -20.4, -14.5], "r²SCAN+rVV10": [5.32, 5.32, -37.0, -27.1, -20.2], "optB88-vdW": [4.32, 4.32, -26.4, -18.4, -12.8], "RPBE": [2.15, 2.15, -3.3, 0.7, 3.5], "log10_prefactor": 19.6}], "N2O*": [{"step": "N2O* → NO* + N*", "rev-vdW-DF2": [-2.16, 0.07, 12.2, 12.3, 12.4], "r²SCAN+rVV10": [-2.24, 0.1, 11.9, 12.1, 12.2], "optB88-vdW": [-2.15, 0.07, 12.2, 12.4, 12.4], "RPBE": [-2.19, 0.05, 12.4, 12.5, 12.5], "bonds_at_the_saddle": "N–N 1.62 Å", "log10_prefactor": 12.9}, {"step": "N2O* → N2* + O*", "rev-vdW-DF2": [-2.83, 0.04, 12.1, 12.2, 12.2], "r²SCAN+rVV10": [-2.99, 0.02, 12.3, 12.3, 12.4], "optB88-vdW": [-2.95, 0.04, 12.1, 12.2, 12.2], "RPBE": [-3.04, 0.08, 11.7, 11.9, 12.0], "bonds_at_the_saddle": "N–O 1.43 Å", "log10_prefactor": 12.6}, {"step": "N2O* → N2O(g)", "rev-vdW-DF2": [1.25, 1.25, 3.3, 5.6, 7.2], "r²SCAN+rVV10": [1.47, 1.47, 1.0, 3.7, 5.6], "optB88-vdW": [1.22, 1.22, 3.7, 5.9, 7.5], "RPBE": [0.2, 0.2, 13.0, 13.1, 13.1], "log10_prefactor": 16.6}], "CO*": [{"step": "CO* → CO(g)", "values": "as above"}, {"step": "CO* → C* + O*", "rev-vdW-DF2": [-0.25, 2.03, -8.7, -5.1, -2.5], "r²SCAN+rVV10": [-0.44, 2.07, -9.1, -5.4, -2.8], "optB88-vdW": [-0.18, 2.13, -9.8, -5.9, -3.2], "RPBE": [0.21, 2.42, -12.9, -8.5, -5.4], "bonds_at_the_saddle": "C–O 1.77 Å", "log10_prefactor": 12.8}]}, "the_precursor_alone": {"about": "One dose and purge of the precursor on the clean face at 400 °C, in rev-vdW-DF2's simulation.", "gases_given_off_less_taken_up_per_nm2": {"CO(g)": 650000, "Ru(CO)5(g)": -130000}, "left_on_each_nm2": {}, "one_of_its_routes": "Ru(CO)5(g) → Ru(s) + 5 CO(g)", "steps": [{"step": "Ru(CO)5(g) → Ru(CO)5*", "values": "as above"}, {"step": "Ru(CO)5* → Ru(CO)4* + CO*, with no saddle by assumption", "values": "as above"}, {"step": "Ru(CO)4* → Ru(CO)3* + CO*", "values": "as above"}, {"step": "Ru(CO)3* → Ru(CO)2* + CO*", "values": "as above"}, {"step": "Ru(CO)2* → Ru(CO)* + CO*", "values": "as above"}, {"step": "Ru(CO)* → Ru* + CO*", "values": "as above"}, {"step": "CO* → CO(g)", "times": "5", "values": "as above"}, {"step": "Ru* → Ru(s)", "values": "as above"}]}, "by_thermodynamics": {"about": "Each reactant's most favourable overall reaction by itself or with the film, whatever its rate, among the calculated solids and this network's gases, by rev-vdW-DF2's free energy at 300 °C.", "Ru(CO)5": {"reaction": "Ru(CO)5(g) → Ru(s) + 5/2 C(s) + 5/2 CO2(g)", "electronic energy, and free energy at 200, 300 and 400 °C with each gas at 1 bar, in eV": {"rev-vdW-DF2": [-2.92, -3.33, -3.42, -3.5], "r²SCAN+rVV10": [-3.01, -3.42, -3.51, -3.6], "optB88-vdW": [-2.74, -3.15, -3.24, -3.33], "RPBE": [-2.17, -2.57, -2.67, -2.75]}, "agreement": "The functionals agree on the sign at 300 °C, where they differ by up to 0.84 eV, or 26% of its mean size."}, "N2O": {"reaction": "1/2 Ru(s) + N2O(g) → 1/2 RuO2(s) + N2(g)", "electronic energy, and free energy at 200, 300 and 400 °C with each gas at 1 bar, in eV": {"rev-vdW-DF2": [-2.04, -1.99, -1.97, -1.95], "r²SCAN+rVV10": [-2.28, -2.23, -2.21, -2.2], "optB88-vdW": [-2.26, -2.21, -2.19, -2.17], "RPBE": [-1.65, -1.6, -1.58, -1.56]}, "agreement": "The functionals agree on the sign at 300 °C, where they differ by up to 0.63 eV, or 32% of its mean size."}}, "decomposition_in_the_gas": {"method": "Single points in Gaussian bases in our DFT code, on PBE0-D3(BJ) structures, for the single steps that a search with the learned potential OrbMol-v2 found likeliest. Saddles have transition-state theory's rates, and bonds that break without one a ceiling, from rejoining at every collision. The rates are for 10 Pa of the vapour in 100 Pa of N2, and are forward ones alone, so less is lost where the products rejoin. Surfaces, chains and routes of several steps aren't counted, and can be far faster. Against 5 measured rates of silanes' and aluminium alkyls' eliminations at high pressure, the rates were off by a mean factor of 18.1 in ωB97M-V, 19.8 in PBE0-D3(BJ) and 86.0 in r²SCAN-D4. As free-energy barriers, in ωB97M-V, 8 differences between them of over 0.2 eV (0.68 on average) were 29% off, and 100% had the right sign. So ωB97M-V missed our pass mark (tenfold, with differences under 50% off and 85% right in sign). No transition metal's rate was checked, nor the slowing at low pressure. These rates aren't in the simulation.", "Ru(CO)5": {"fastest_at_400_°C": "Ru(CO)5 → Ru(CO)4 + CO", "log10 of a ceiling on the calculated channels' forward rate per second at 200, 300 and 400 °C": {"ωB97M-V": [3.6, 5.0, 5.8], "PBE0-D3(BJ)": [2.6, 4.4, 5.4], "r²SCAN-D4": [2.2, 4.2, 5.2], "ωB97M(2)": [2.8, 4.5, 5.4], "CCSD(T)": [3.7, 5.1, 5.8]}}, "N2O": {"fastest_at_400_°C": "N2O → N2 + O", "doubts": ["Some of these results are doubtful; see the notes after them."], "log10 of a ceiling on the calculated channels' forward rate per second at 200, 300 and 400 °C": {"ωB97M-V": [-8.2, -5.2, -3.2], "PBE0-D3(BJ)": [-12.3, -8.5, -5.9], "r²SCAN-D4": [-14.2, -10.2, -7.3], "ωB97M(2)": [-8.5, -5.5, -3.4], "CCSD(T)": [-7.4, -4.6, -2.6]}, "notes_on_the_results": {"doubts": ["The fastest channel, N2O → N2 + O, needs a change of spin, so its real rate may be lower by many powers of ten."]}}}}, "simulated_growth": {"about": "Simulated every 25 °C. Growth is the metal's atoms a nm² in the last cycle, and counts from 0.15. It's unlimited, as in chemical vapour deposition, if it's over 30 or if a dose of the precursor by itself still deposits over a quarter as much after 200 to 1,900 s of it, on the shared steps, which lack any traps or routes that this cycle's add. That deposit may then still be changing, by tenfold or more. What one reactant deposits otherwise is named at about that share, and etching is a net loss of the metal. Such rates assume an endless supply of gas. Self-limited growth needn't be saturated, since the cycle may clear the residues that stop a reactant by itself. A window is where growth is self-limited, the metal's share of the deposit is within 9 at.% of the film's, the precursor doesn't go on depositing with its residues, and no foreign solid is named. One is named only if it's favoured at the end of every dose (in unlimited growth, of the precursor's), among the elements and the incomplete set of compounds, nearly all binary, that were calculated. The face also has to hold over one atom a nm² of each of its foreign elements, even if only in whole ligands, so a solid may be favoured within a window too. Of several, the one that gains most for each of its atoms is named, though another may be more stable. All four functionals put every checked deposition from a halide, a carbonyl or RuO4 too far uphill, by about half of its enthalpy's mean size, so a lack of growth, or etching, may be false even where they agree.", "doubt": "The precursor's carbon has no sink in the model's main runs, so any that stays shuts the face, and limits the growth by assumption. A lack of deposition by the precursor alone, or a window's upper end, is therefore no sign that it's stable. In the other limit, if its carbon can also become graphite with no barrier, which may be too easy, the precursor alone first goes on depositing at 75 °C in rev-vdW-DF2. Only bare C atoms and chains become graphite, so any other fragments can jam the face, and delay that by over 100 K. Growth counts as self-limited at 125 °C in r²SCAN+rVV10, though it's unlimited at a lower temperature. Only thresholds tell the two apart, so it may still rise in step with the dose. Whether rev-vdW-DF2 has a window rests on which adsorbates are assumed to crowd each other.", "rev-vdW-DF2": {"outcomes": {"50 to 75 °C": "self-limited growth", "100 to 275 °C": "unlimited growth", "300 to 650 °C": "unlimited growth, with solid C favoured"}, "°C": [100, 150, 200, 250, 300, 350, 400], "Ru in a cycle": [3.4, 60, 1500, 20000, 130000, 140000, 130000], "Ru from the precursor alone, with no sink for its carbon": [3.2, 57, 1500, 20000, 130000, 140000, 130000], "Ru from the precursor alone, if its residues can form solids, and its carbon graphite, with no barrier": [3.2, 57, 1500, 20000, 130000, 140000, 130000], "C left in broken ligands by its first dose": [0, 0, 0, 0, 0, 0, 0]}, "r²SCAN+rVV10": {"outcomes": {"50 to 75 °C": "no growth of Ru, with solid RuO2 favoured", "100 °C": "unlimited growth", "125 °C": "self-limited growth", "150 to 325 °C": "unlimited growth", "350 to 650 °C": "unlimited growth, with solid C favoured"}, "°C": [100, 150, 200, 250, 300, 350, 400], "Ru in a cycle": [0.21, 6.2, 100, 2000, 22000, 130000, 130000], "Ru from the precursor alone, with no sink for its carbon": [0.066, 5.2, 100, 2000, 22000, 130000, 130000], "Ru from the precursor alone, if its residues can form solids, and its carbon graphite, with no barrier": [0.066, 5.2, 100, 2000, 22000, 130000, 130000], "C left in broken ligands by its first dose": [0, 0, 0, 0, 0, 0, 0.009], "at_75_°C_where_the_cycles_give_no_growth": {"left_on_each_nm2": {"O*": 13, "Ru(CO)5*": 3.2, "N*": 0.25, "NO*": 0.25}, "most_limiting_step": "CO* → CO(g), in the dose and purge of Ru(CO)5. Its barrier on the bare face is 2.22 eV. Made ten times faster both ways, it raises the growth a few cycles later from 0.021 to 0.051, the most of 9 tried that pile up no residue. Over the last 20 of 200 more cycles the mean growth is 0.051 with that haste, and 0.021 without."}}, "optB88-vdW": {"outcomes": {"50 to 300 °C": "unlimited growth", "325 to 650 °C": "unlimited growth, with solid C favoured"}, "°C": [100, 150, 200, 250, 300, 350, 400], "Ru in a cycle": [5.7, 210, 4700, 50000, 140000, 140000, 130000], "Ru from the precursor alone, with no sink for its carbon": [5.5, 210, 4700, 50000, 140000, 140000, 130000], "Ru from the precursor alone, if its residues can form solids, and its carbon graphite, with no barrier": [5.5, 210, 4700, 50000, 140000, 140000, 130000], "C left in broken ligands by its first dose": [0, 0, 0, 0, 0, 0, 0]}, "RPBE": {"outcomes": {"50 to 650 °C": "unlimited growth"}, "°C": [100, 150, 200, 250, 300, 350, 400], "Ru in a cycle": [770, 15000, 130000, 150000, 140000, 140000, 130000], "Ru from the precursor alone, with no sink for its carbon": [770, 15000, 130000, 150000, 140000, 140000, 130000], "Ru from the precursor alone, if its residues can form solids, and its carbon graphite, with no barrier": [770, 15000, 130000, 150000, 140000, 140000, 130000], "C left in broken ligands by its first dose": [0, 0, 0, 0, 0, 0, 0]}, "rev-vdW-DF2, if every adsorbate crowds every other": {"50 to 75 °C": "no growth of Ru", "100 to 375 °C": "unlimited growth", "400 to 475 °C": "no growth of Ru, with solid RuO2 favoured", "500 °C": "etching, with solid RuO2 favoured", "525 to 650 °C": "unlimited growth, with solid C favoured"}}, "one_simulated_cycle": {"about": "Cycle 100 of rev-vdW-DF2's simulation at 75 °C, on each nm². Only the largest amounts are given.", "doses": [{"dose": "Ru(CO)5", "gases_given_off_less_taken_up": {"CO(g)": 9.7, "Ru(CO)5(g)": -2.8, "CO2(g)": 1.6}, "left_after_its_purge": {"O*": 8.7, "CO*": 3.0, "Ru(CO)5*": 2.1, "N*": 0.65, "NO*": 0.65, "Ru(CO)4*": 0.14}}, {"dose": "N2O", "gases_given_off_less_taken_up": {"N2O(g)": -4.0, "N2(g)": 4.0, "CO2(g)": 2.4, "CO(g)": 0.13}, "left_after_its_purge": {"CO*": 11, "O*": 10, "N*": 0.65, "NO*": 0.65}}]}, "simulated_window_up_to_400_°C": {"rev-vdW-DF2": "50 to 75 °C", "r²SCAN+rVV10": "125 °C", "optB88-vdW": "none", "RPBE": "none", "agreement": "The functionals disagree on whether there is one.", "rev-vdW-DF2, if every adsorbate crowds every other": "none", "what the precursor's own deposition leaves of each window if its carbon can also become graphite with no barrier": {"rev-vdW-DF2": "50 to 75 °C", "r²SCAN+rVV10": "125 °C"}}}